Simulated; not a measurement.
{"formula": "U2RuC2", "space_group": "I4/mmm", "property": "altermagnetism and spin splitting", "method": {"name": "r²SCAN", "program": "dft", "known_error": "Its classing of a given order agreed with a second analysis for all 137 antiferromagnets in our tests, so it is as sure as the calculated order and structure."}, "notes": ["The values leave out spin–orbit coupling.", "The remaining notes are on the crystal's structure and ground state.", "A partly filled 5f shell has several states in r²SCAN, and a calculation can end in one that is up to 0.1 eV per atom above the lowest, with another gap and another ranking of the magnetic orders. In our tests, r²SCAN's volumes for metals with moments on uranium ran from 4% too small to 7% too large. In our tests against measurement, r²SCAN bound uranium's carbides too weakly, by 0.05 to 0.3 eV per atom, and most where they have least carbon.", "The moments on uranium are the spins alone, without the orbital moment, which opposes the spin and is usually as large or larger. The real moments on uranium, and their order, may be quite different, and in many such metals they vanish.", "DFT can miss strong correlation in the 5f bands of uranium, so the real states at the Fermi level may be quite different.", "r²SCAN can give a metal moments that are too large, or that the real one lacks, and can choose the wrong order."], "values": {"is_altermagnet": false, "largest_spin_moment_within_a_sphere_μB": 0.88}, "structure": {"cell": {"a": 3.429, "c": 12.67}, "sites": [["U", "4e", 0, 0, 0.3551], ["Ru", "2a", 0, 0, 0], ["C", "4e", 0, 0, 0.1713]], "relaxed_in": "r²SCAN", "starting_structure": "a calculated one from the Materials Project"}, "ground_state": {"method": "r²SCAN", "program": "dft", "energy_above_hull_meV_per_atom": 0, "magnetic_order": "antiferromagnetic"}, "notes_on_the_results": {"notes": ["In the calculated order, spins are parallel out to 3.60 Å, and opposed in all of the U–U pairs at 3.67 Å and in none at 4.85 Å. The real crystal's pattern can be another.", "It isn't an altermagnet, since a translation takes one spin's atoms to the other's, which makes the two spins' bands the same at every k-point. None of the orders that were searched is one."]}}